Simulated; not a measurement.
{"formula": "Hf3SiO8", "space_group": "P-43m", "property": "Seebeck coefficient against doping and temperature", "of": {"carriers": "holes"}, "method": {"name": "Boltzmann equation at a constant relaxation time, on r²SCAN's bands with spin–orbit coupling", "program": "The DFT code and BoltzTraP2 26.3.1"}, "notes": ["BoltzTraP2 interpolated the bands from 72 k-points that symmetry leaves distinct, and misses further points near the edges by about 1 meV.", "Each mass is that of one parabolic band with as many holes and the same conductivity or Seebeck coefficient.", "While one sign of carrier conducts, the coefficient depends on how the relaxation time changes with energy, and not on its length. The second set of values has scattering in proportion to the density of states, which in doped crystals missed measurements by more, nearly always falling short, and sometimes had the wrong sign.", "Doping only moves the Fermi level in the static crystal's bands, which is crude at 10²¹ per cm³. Phonon drag and polarons are left out, and whether the crystal can be so doped or so heated isn't calculated.", "The remaining notes are on the crystal's structure and ground state.", "The gap in r²SCAN is typically 20 to 30% too narrow, by our tests."], "caution": "Some of these results are doubtful; see the notes after them.", "structure": {"cell": {"a": 4.998}, "sites": [["Hf", "3c", 0, 0.5, 0.5], ["Si", "1a", 0, 0, 0], ["O", "4e", 0.193, 0.193, 0.193], ["O", "4e", 0.6957, 0.6957, 0.6957]], "relaxed_in": "r²SCAN", "starting_structure": "a calculated one from the Alexandria database"}, "values": {"net_doping_per_cm3": [1e+18, 1e+19, 1e+20, 1e+21], "seebeck_coefficient_microvolt_per_K": {"300 K": [860, 661, 463, 265], "600 K": [900, 702, 503, 304], "900 K": [914, 716, 518, 318]}, "seebeck_coefficient_with_scattering_by_density_of_states_microvolt_per_K": {"300 K": [867, 669, 471, 280], "600 K": [926, 728, 530, 331], "900 K": [942, 744, 546, 346]}, "conductivity_over_relaxation_time_1e18_per_ohm_m_s": {"300 K": [0.005, 0.05, 0.5, 4.9], "600 K": [0.0046, 0.046, 0.46, 4.6], "900 K": [0.0044, 0.044, 0.44, 4.3]}, "fermi_level_below_the_valence_band_top_eV": {"300 K": [-0.2, -0.14, -0.08, -0.02], "600 K": [-0.44, -0.32, -0.21, -0.08], "900 K": [-0.69, -0.52, -0.34, -0.15]}, "conductivity_mass_in_electron_masses": {"300 K": [5.6, 5.6, 5.7, 5.7], "600 K": [6.1, 6.1, 6.1, 6.1], "900 K": [6.5, 6.5, 6.5, 6.5]}, "seebeck_mass_in_electron_masses": {"300 K": [17, 17, 17, 17], "600 K": [12, 12, 12, 11], "900 K": [8.7, 8.7, 8.7, 8.4]}, "highest_power_factor_over_relaxation_time_1e10_W_per_m_K2_s": {"300 K": 35, "600 K": 43, "900 K": 44}, "doping_at_that_power_factor_per_cm3": {"300 K": 1e+21, "600 K": 1e+21, "900 K": 1e+21}, "seebeck_coefficient_at_that_power_factor_microvolt_per_K": {"300 K": 265, "600 K": 304, "900 K": 318}, "gap_of_these_bands_eV": 4.8}, "ground_state": {"method": "r²SCAN", "program": "dft", "energy_above_hull_meV_per_atom": 69, "magnetic_order": "none"}, "notes_on_the_results": {"notes": ["The holes are so heavy that they may hop rather than move in bands, which the calculation assumes.", "The bands have a gap of 4.80 eV, against a gap of 4.81 eV without spin–orbit coupling.", "Within 0.3 eV of their top, the valence bands have maxima at X (3 valleys, shared by 2 bands) and at Γ (one valley, 0.04 eV lower). Valleys with a barrier of under 15 meV between them count as one.", "The highest power factor is sought among the dopings of 10¹⁷ to 10²¹ per cm³ that give the coefficient the carriers' own sign, and leave the Fermi level within 0.5 eV of the gap. At 300, 600 and 900 K it is still rising at one of those limits."], "on_the_method": {"known_error": "In our only tests with gaps over 1 eV in r²SCAN, on three oxides and TiCoSb, whose gaps reach 2.2 eV, it fell short of all 14 measured coefficients, typically by a third."}}, "run_times": {"this_property": ["r²SCAN+SOC single point with band energies, 2 runs (12 atoms, 5×5×5 k-mesh): 13 s (bands at 28 k-points) and 28 s (bands at 80 k-points) on 16 vCPUs (AMD EPYC).", "BoltzTraP2, band interpolation and Boltzmann transport (12 atoms, 18 bands, 72 irreducible k-points): 9 s on 4 vCPUs (AMD EPYC).", "BoltzTraP2, band interpolation and search for valleys (12 atoms, 18 bands, 72 irreducible k-points): 4 s on 4 vCPUs (AMD EPYC).", "Together these used 12 vCPU-minutes."]}}